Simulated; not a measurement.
{"material": "amorphous SiO₂/largely crystalline HfO₂ with an oxide layer of 50% Li and 50% Nb", "family": "dipole layers between amorphous silica and largely crystalline hafnia", "design": {"dopant": "Li", "codopant": "Nb", "share": 50}, "added_cations_1e14_per_cm2": {"Li": 3.63, "Nb": 3.63}, "method": "Learned potentials made this structure. NEP89 quenched the two films, and PET-MAD relaxed them, and then, with every mass set to 25 u, melted the middle of the stack at 5000 K, held it at 3200 K for 4.5 ps, cooled it to 1400 K in 9 ps and then to 100 K, and relaxed it. r²SCAN at 500 eV (PAW, Γ point, dipole correction) then relaxed it for up to 12 steps, towards 0.12 eV/Å. Atoms tagged 0 stayed where the potentials put them, and those tagged 2 moved as one body. The undoped stacks' and crystalline oxides' values were calculated beforehand in the DFT code, with the same PAW files. A threshold shift is the vacuum step of a blank, which is the same stack with a layer of HfO₂, less this stack's.", "check_against_measurements": "This method missed its check: for six elements, differences between mean shifts were 0.32 V off, where 0.25 was allowed and predicting no change gives 0.44. That supports a large change's direction, and not its size. The other quantities are unchecked. No measured shift was compared for Li. No measured shift was compared for Nb.", "limits": "There is no silicon channel, gate metal or fixed charge, and the layer was put at the interface by hand. The potentials have no explicit long-range electrostatics. PET-MAD's energies favour large dipoles more than r²SCAN's do, so it probably exaggerates differences between layers. The slab's free faces can set its gap. The melt's height is fixed by an assumed volume for each oxide, which the added thickness mostly repeats.", "note": "This is one small glass. Its step scatters from glass to glass by 0.6 to 1.2 V, depending on the layer, so only the mean of many is a prediction. A state's shares are as the DFT code divides it among the atoms, and another division would give other shares.", "zero_of_the_shifts": "The blank only adds HfO₂ to HfO₂, which should shift nothing, yet its vacuum step lies 0.26 ± 0.05 V from that of the stack with no layer, for an unknown cause. So the zero of these shifts is unsure by about that much, and those from the blank were mostly more negative than the measured ones.", "threshold_shift_of_all_cells_V": {"mean": -0.575, "standard_error": 0.079, "cells": 125, "mean_from_the_stack_with_no_layer": -0.315}, "r2SCAN": {"vacuum_step_hafnia_less_silica_eV": -1.049, "slab_gap_eV": 3.877, "highest_filled_state_shares": {"O": 0.95, "Si": 0.0, "Hf": 0.05, "Li": 0.0, "Nb": 0.0}, "lowest_empty_state_shares": {"O": 0.31, "Si": 0.01, "Hf": 0.06, "Li": 0.0, "Nb": 0.62}, "threshold_shift_V": -0.379, "largest_force_left_eV_per_angstrom": 0.089, "dopants": {"Li": {"effective_coordination_number": 2.74, "oxygen_bond_angstrom": 1.949, "share_of_its_oxygens_on_Si": 0.6, "share_of_its_oxygens_on_Hf": 0.6}, "Nb": {"effective_coordination_number": 4.68, "oxygen_bond_angstrom": 1.926, "share_of_its_oxygens_on_Si": 0.3, "share_of_its_oxygens_on_Hf": 0.75}}, "Si_O_Si_bridges": 42, "oxygens_on_one_Si": 12, "O_O_bonds": 0}, "structure_from_the_learned_potentials": {"cell_angstrom": [10.5, 10.5, 29.0], "elements": "O Si Si Si O O O Si O O O Si Si O Si O Si Si Si O Si O O Si O O O Si Si O O O O O Si O O Si O O Si O O O O Si O O Si O O O O Si O Si O O O Si Si O O Si O O O O O O O O O O O O O O O Hf O O O Hf O O O Hf O O Hf O Hf O O O O Hf O O O Hf O O Hf O O Hf Hf Hf O O O Hf O Hf O O O O O Hf Hf Hf Hf O O O Hf Hf O O Hf O O O Hf Hf Hf O Hf O O O Li Nb O O O O O O O Nb Li Li Nb Nb O O Li O O O", "tags": "00111100000110111001000110100110001110100111110011010100111110001101111012212111111212121221211121122221122121122121221212122111122212221121222111111111111111111111", "positions_angstrom": [[3.377, 3.662, 6.052], [4.443, 4.417, 7.036], [7.312, 6.726, 9.151], [5.935, 3.537, 15.115], [4.577, 7.626, 14.875], [1.544, 5.991, 11.865], [4.053, 10.207, 8.501], [3.452, 9.07, 7.498], [10.32, 10.194, 5.866], [0.429, 7.787, 7.149], [9.6, 4.135, 7.363], [2.799, 9.975, 12.269], [4.786, 0.183, 9.864], [0.727, 4.237, 5.408], [4.789, 4.801, 12.526], [4.795, 1.802, 9.927], [0.903, 7.434, 11.513], [1.226, 7.245, 8.497], [0.24, 4.218, 8.482], [3.301, 4.407, 12.995], [5.361, 7.169, 6.98], [0.87, 9.965, 8.32], [9.397, 2.346, 5.375], [7.437, 9.786, 13.154], [0.676, 1.424, 10.152], [4.699, 8.564, 6.594], [7.974, 3.271, 11.536], [9.644, 3.925, 5.777], [10.428, 0.563, 8.996], [2.014, 0.889, 12.304], [9.016, 10.483, 9.494], [4.219, 6.012, 6.913], [7.773, 5.666, 8.008], [6.551, 6.678, 5.988], [0.778, 1.792, 11.762], [6.783, 3.484, 9.298], [9.669, 4.016, 9.744], [0.819, 9.331, 6.82], [5.64, 4.77, 16.154], [2.749, 7.837, 8.336], [1.814, 3.294, 6.255], [8.086, 8.095, 9.517], [1.054, 3.365, 12.141], [5.063, 2.259, 15.412], [5.012, 6.426, 12.548], [1.721, 4.692, 12.87], [6.019, 4.172, 6.643], [0.948, 5.666, 8.593], [7.815, 9.596, 10.069], [6.322, 10.142, 9.796], [9.992, 1.498, 7.742], [9.97, 7.533, 12.272], [1.41, 1.772, 5.844], [5.185, 3.363, 9.685], [2.364, 9.515, 6.37], [7.235, 5.285, 6.498], [3.324, 9.7, 13.777], [5.811, 4.096, 13.567], [0.673, 7.722, 9.945], [8.048, 4.121, 10.18], [5.621, 7.443, 13.68], [4.112, 3.984, 8.561], [5.928, 7.349, 8.508], [10.37, 1.303, 6.161], [7.583, 5.716, 10.426], [9.904, 1.283, 12.443], [1.483, 3.366, 7.853], [8.065, 9.642, 11.655], [3.977, 10.067, 11.149], [8.592, 9.055, 14.006], [4.974, 4.236, 11.027], [8.346, 4.826, 5.382], [7.864, 3.43, 17.625], [3.465, 5.301, 21.808], [10.464, 0.05, 21.805], [8.723, 1.374, 19.889], [6.964, 7.828, 21.617], [5.128, 1.527, 19.975], [8.755, 6.605, 19.935], [3.586, 7.852, 19.503], [9.779, 6.968, 15.245], [8.859, 0.706, 16.449], [2.027, 7.633, 15.986], [10.465, 3.827, 23.193], [9.978, 2.622, 14.725], [8.713, 2.533, 23.565], [8.913, 3.982, 19.753], [1.714, 1.164, 22.087], [4.705, 9.983, 16.432], [5.214, 7.786, 23.573], [3.465, 3.826, 23.19], [6.76, 1.094, 18.149], [5.216, 1.163, 22.087], [1.238, 5.089, 14.368], [2.989, 9.577, 18.663], [5.304, 9.126, 19.653], [3.463, 2.574, 21.604], [8.51, 10.427, 18.382], [5.192, 6.566, 19.95], [1.718, 4.973, 23.624], [3.464, 0.048, 21.802], [8.714, 6.419, 22.105], [1.714, 2.533, 23.558], [1.74, 3.953, 19.714], [8.499, 2.568, 13.269], [8.715, 10.23, 23.621], [10.465, 5.303, 21.812], [6.962, 7.846, 19.425], [10.464, 9.083, 23.2], [1.602, 0.403, 18.007], [7.001, 6.206, 18.063], [5.214, 2.532, 23.559], [10.457, 2.578, 21.606], [8.772, 5.288, 18.25], [5.215, 4.972, 23.623], [10.356, 7.928, 19.489], [10.456, 7.83, 21.618], [8.712, 7.787, 23.579], [10.113, 4.42, 16.852], [6.963, 2.576, 21.605], [8.984, 4.924, 13.382], [8.714, 1.166, 22.09], [7.048, 2.657, 19.432], [5.217, 6.415, 22.101], [6.966, 3.825, 23.193], [7.228, 9.03, 17.805], [1.718, 7.141, 19.911], [4.159, 7.084, 17.688], [4.973, 0.121, 18.373], [3.465, 9.081, 23.196], [6.966, 5.301, 21.809], [1.716, 10.228, 23.618], [0.159, 2.879, 19.614], [5.213, 10.228, 23.619], [1.712, 7.787, 23.571], [8.716, 4.974, 23.625], [0.776, 6.037, 16.075], [3.525, 3.032, 19.405], [6.965, 9.081, 23.199], [10.295, 6.696, 17.883], [1.715, 6.416, 22.101], [6.965, 0.048, 21.805], [3.462, 7.826, 21.616], [8.637, 9.069, 19.893], [9.855, 9.644, 12.541], [8.859, 6.677, 13.656], [0.155, 1.982, 17.757], [1.585, 1.32, 19.925], [3.429, 1.598, 17.96], [7.286, 0.85, 13.558], [7.548, 3.081, 15.096], [7.033, 6.758, 14.114], [3.459, 4.466, 17.878], [3.315, 8.981, 15.546], [3.522, 1.518, 15.964], [6.171, 0.792, 15.315], [5.039, 5.433, 17.836], [9.215, 2.594, 16.37], [6.037, 8.942, 13.147], [5.467, 3.967, 19.225], [9.315, 9.52, 15.591], [2.107, 10.466, 16.108], [1.737, 8.753, 12.01], [0.032, 9.61, 18.266]]}, "structure_after_r2SCAN": {"cell_angstrom": [10.5, 10.5, 29.0], "elements": "O Si Si Si O O O Si O O O Si Si O Si O Si Si Si O Si O O Si O O O Si Si O O O O O Si O O Si O O Si O O O O Si O O Si O O O O Si O Si O O O Si Si O O Si O O O O O O O O O O O O O O O Hf O O O Hf O O O Hf O O Hf O Hf O O O O Hf O O O Hf O O Hf O O Hf Hf Hf O O O Hf O Hf O O O O O Hf Hf Hf Hf O O O Hf Hf O O Hf O O O Hf Hf Hf O Hf O O O Li Nb O O O O O O O Nb Li Li Nb Nb O O Li O O O", "tags": "00111100000110111001000110100110001110100111110011010100111110001101111012212111111212121221211121122221122121122121221212122111122212221121222111111111111111111111", "positions_angstrom": [[3.377, 3.662, 6.052], [4.443, 4.417, 7.036], [7.309, 6.714, 9.152], [6.042, 3.448, 15.095], [4.647, 7.535, 14.842], [1.606, 5.93, 11.791], [4.053, 10.207, 8.501], [3.452, 9.07, 7.498], [10.32, 10.194, 5.866], [0.429, 7.787, 7.149], [9.6, 4.135, 7.363], [2.863, 9.924, 12.262], [4.813, 0.167, 9.851], [0.727, 4.237, 5.408], [4.839, 4.736, 12.522], [4.818, 1.783, 9.897], [0.966, 7.387, 11.5], [1.226, 7.245, 8.497], [0.24, 4.218, 8.482], [3.346, 4.354, 12.984], [5.361, 7.169, 6.98], [0.87, 9.965, 8.32], [9.397, 2.346, 5.375], [7.475, 9.722, 13.124], [0.697, 1.413, 10.139], [4.699, 8.564, 6.594], [7.992, 3.232, 11.517], [9.644, 3.925, 5.777], [10.428, 0.563, 8.996], [2.048, 0.821, 12.282], [9.019, 10.479, 9.48], [4.219, 6.012, 6.913], [7.773, 5.666, 8.008], [6.551, 6.678, 5.988], [0.82, 1.742, 11.75], [6.793, 3.473, 9.276], [9.672, 4.016, 9.741], [0.819, 9.331, 6.82], [5.793, 4.688, 16.131], [2.749, 7.837, 8.336], [1.814, 3.294, 6.255], [8.101, 8.076, 9.491], [1.1, 3.314, 12.117], [5.16, 2.178, 15.395], [5.062, 6.359, 12.515], [1.772, 4.649, 12.822], [6.019, 4.172, 6.643], [0.948, 5.666, 8.593], [7.834, 9.573, 10.052], [6.345, 10.126, 9.778], [9.992, 1.498, 7.742], [10.056, 7.482, 12.3], [1.41, 1.772, 5.844], [5.201, 3.344, 9.668], [2.364, 9.515, 6.37], [7.235, 5.285, 6.498], [3.412, 9.649, 13.756], [5.863, 4.019, 13.555], [0.678, 7.715, 9.948], [8.05, 4.101, 10.175], [5.685, 7.37, 13.639], [4.112, 3.984, 8.561], [5.928, 7.349, 8.508], [10.37, 1.303, 6.161], [7.574, 5.699, 10.424], [9.942, 1.226, 12.413], [1.483, 3.366, 7.853], [8.106, 9.581, 11.63], [4.032, 10.044, 11.141], [8.631, 8.996, 13.977], [5.007, 4.185, 11.022], [8.346, 4.826, 5.382], [8.035, 3.272, 17.604], [3.65, 5.12, 21.787], [10.648, -0.131, 21.784], [8.914, 1.208, 19.862], [7.148, 7.647, 21.597], [5.303, 1.345, 19.953], [8.941, 6.438, 19.913], [3.752, 7.696, 19.477], [9.803, 6.901, 15.272], [9.032, 0.57, 16.436], [2.12, 7.554, 15.953], [10.649, 3.646, 23.172], [10.065, 2.526, 14.668], [8.897, 2.352, 23.544], [9.094, 3.817, 19.734], [1.899, 0.982, 22.066], [4.841, 9.88, 16.38], [5.398, 7.604, 23.552], [3.65, 3.644, 23.169], [6.934, 0.94, 18.132], [5.4, 0.981, 22.066], [1.258, 5.077, 14.295], [3.158, 9.399, 18.594], [5.465, 8.96, 19.638], [3.647, 2.393, 21.583], [8.676, 10.27, 18.366], [5.363, 6.398, 19.922], [1.903, 4.792, 23.603], [3.649, -0.134, 21.781], [8.899, 6.238, 22.084], [1.898, 2.352, 23.537], [1.915, 3.775, 19.707], [8.546, 2.504, 13.24], [8.899, 10.049, 23.6], [10.65, 5.122, 21.791], [7.132, 7.686, 19.404], [10.648, 8.901, 23.179], [1.765, 0.257, 17.991], [7.176, 6.044, 18.054], [5.399, 2.351, 23.538], [10.641, 2.397, 21.585], [8.941, 5.132, 18.236], [5.399, 4.791, 23.602], [10.53, 7.772, 19.474], [10.64, 7.648, 21.598], [8.896, 7.606, 23.559], [10.268, 4.295, 16.797], [7.148, 2.395, 21.584], [9.058, 4.855, 13.36], [8.898, 0.985, 22.069], [7.228, 2.496, 19.414], [5.401, 6.233, 22.08], [7.15, 3.644, 23.172], [7.372, 8.882, 17.79], [1.89, 6.978, 19.889], [4.308, 6.913, 17.674], [5.148, -0.044, 18.35], [3.649, 8.9, 23.176], [7.151, 5.12, 21.789], [1.9, 10.047, 23.597], [0.333, 2.707, 19.598], [5.398, 10.047, 23.598], [1.896, 7.605, 23.551], [8.901, 4.793, 23.604], [0.853, 5.981, 16.034], [3.713, 2.854, 19.401], [7.149, 8.899, 23.178], [10.442, 6.563, 17.86], [1.899, 6.234, 22.08], [7.15, -0.133, 21.784], [3.647, 7.645, 21.595], [8.796, 8.907, 19.873], [9.904, 9.594, 12.539], [8.931, 6.602, 13.649], [0.346, 1.85, 17.716], [1.759, 1.142, 19.906], [3.601, 1.431, 17.953], [7.314, 0.786, 13.516], [7.65, 2.992, 15.074], [7.099, 6.685, 14.054], [3.663, 4.269, 17.883], [3.42, 8.905, 15.525], [3.639, 1.438, 15.976], [6.198, 0.675, 15.254], [5.211, 5.279, 17.845], [9.376, 2.46, 16.343], [6.084, 8.869, 13.106], [5.662, 3.8, 19.234], [9.365, 9.329, 15.592], [2.223, 10.378, 16.075], [1.829, 8.684, 11.992], [0.206, 9.457, 18.266]]}, "run_times": ["melt and quench of 2 cells with the learned potential PET-MAD, 64 runs (164 atoms): 2,127 to 5,883 s each on 4 vCPUs (AMD EPYC, Intel Xeon).", "r²SCAN relaxation, 125 runs (164 atoms): 100 to 627 s each on 16 vCPUs (AMD EPYC, Intel Xeon).", "HSE06 single point, 4 runs (164 atoms): 667 to 823 s each on 16 vCPUs (AMD EPYC, Intel Xeon)."]}